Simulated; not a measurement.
{"formula": "CeMg2TiN4", "space_group": "Pmn2_1", "property": "spin–orbit splittings at the band edges", "method": {"name": "r²SCAN with spin–orbit coupling", "program": "dft", "known_error": "In our tests on 11 semiconductors with no atom heavier than tellurium, r²SCAN's split-off energies were typically 5% under the measured ones (in Carrier and Wei, arXiv:cond-mat/0403409), while its gaps are usually too narrow, and its spin splittings have had only one test against measurement (Sakano et al., arXiv:1205.3005)."}, "notes": ["The bands, and so the gap, were made self-consistent with spin–orbit coupling, with no atom moved.", "Coordinates of k are in the reciprocal axes of the conventional cell.", "The remaining notes are on the crystal's structure and ground state.", "The gap in r²SCAN is typically 20 to 30% too narrow, by our tests."], "structure": {"cell": {"a": 7.492, "b": 6.283, "c": 4.596}, "sites": [["Ce", "2a", 0, 0.1767, 0], ["Mg", "4b", 0.241, 0.6647, 0.0024], ["Ti", "2a", 0, 0.8103, 0.5302], ["N", "2a", 0, 0.1317, 0.4968], ["N", "2a", 0, 0.825, 0.9558], ["N", "4b", 0.2251, 0.6658, 0.4832]], "relaxed_in": "r²SCAN", "starting_structure": "a calculated one from the Alexandria database"}, "values": {"r²SCAN_gap_without_the_coupling_eV": 1.6, "r²SCAN_gap_with_the_coupling_eV": 1.54, "valence_top_at": "zone-boundary point k = (0, 0.5, 0)", "conduction_bottom_at": "near k = (0, 0.47, 0.11)", "valence_spin_splitting_meV": 0, "valence_spin_splitting_coefficient_α_eV_Å": "under 0.05", "conduction_spin_splitting_meV": 2}, "ground_state": {"method": "r²SCAN", "program": "dft", "energy_above_hull_meV_per_atom": 65, "magnetic_order": "none"}, "notes_on_the_results": {"notes": ["Without the coupling, the valence edge at the zone-boundary point k = (0, 0.5, 0) has three levels within 334 meV. With it, the second pair of levels there lies 191 meV lower than the first, and the third 375 meV lower. The closest fit to one threefold level has a split-off energy of 169 meV. That doesn't count as a value, since levels so far apart may be unrelated, and fit by chance.", "Without the coupling, the conduction edge isn't a threefold level that lies clear of the other bands, so it gets no split-off energy.", "Spins at the valence edge: the band's two branches lie within 1 meV of each other. Near the zone-boundary point k = (0, 0.5, 0) they have no splitting that is linear in k, or one with a coefficient under 0.05 eV Å. The fit gives about 0.047, which is too small to be resolved here.", "Spins at the conduction edge: the band's two branches lie 1.6 meV apart. The edge lies 0.154 Å⁻¹ from the zone-boundary point k = (0, 0.5, 0), where time reversal makes them meet, and 1.1 meV lower than the band there. Near that point they part by 2αk, with α of 0.09 eV Å along [1 0 0], under 0.05 along [0 1 0], and next to nothing at right angles to both. But the edge lies in a direction in which they part far less, so it has been moved by something else, and no linear coefficient describes it."]}, "run_times": {"this_property": ["r²SCAN+SOC single point with band energies (16 atoms, 54 k-points, with a search for the band edges over many further k-points): 77 s on 16 vCPUs (Intel Xeon)."]}}